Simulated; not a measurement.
{"formula": "BaPtSi2", "space_group": "Cmcm", "property": "Bader charges", "method": {"name": "r²SCAN, with Bader's analysis of the density", "program": "our DFT code", "known_error": "In our tests on over 100 crystals, our DFT code's and VASP's mean charges of an element differed by 0.01 e in the median, and by about 0.3 e at most, in perchlorates, where our DFT code's match a calculation with all the electrons."}, "notes": ["Sites are numbered by element in the order of the structure's list, and are given only where an element's atoms differ by 0.05 e or more.", "A Bader charge is not an oxidation state: in a salt it's usually smaller, and in an alloy it also counts how the atoms share the space.", "Our own script averages the atoms' charges, and gives any maximum of the density on a bond between two like atoms of a non-metal or metalloid to those atoms.", "Electrons between the atoms, as in an electride, count as an atom's unless the density has a maximum there.", "The values leave out spin–orbit coupling."], "values": {"mean_charges_e": {"Ba": 1.23, "Pt": -1.52, "Si": 0.14}, "charges_of_unlike_sites_e": {"Si1": -0.42, "Si2": 0.7}, "mean_basin_volumes_Å3": {"Ba": 24.2, "Pt": 25.2, "Si": 18.9}}, "structure": {"cell": {"a": 4.656, "b": 17.515, "c": 4.274}, "sites": [["Ba", "4c", 0, 0.1056, 0.25], ["Pt", "4c", 0, 0.3163, 0.25], ["Si", "4c", 0, 0.4602, 0.25], ["Si", "4c", 0, 0.7505, 0.25]], "relaxed_in": "r²SCAN", "starting_structure": "a calculated one from the Open Quantum Materials Database"}, "ground_state": {"method": "r²SCAN", "program": "our DFT code", "energy_above_hull_meV_per_atom": 87, "magnetic_order": "none"}, "notes_on_the_results": {"notes": ["The remaining notes are on the crystal's structure and ground state.", "Another structure of this formula, one from Alexandria in space group Pmmn, lies 65 meV per atom below the crystal."]}, "run_times": {"this_property": ["Our DFT code, r²SCAN single point with Bader charges (8 atoms, 512 k-points): 53 s on 4 vCPUs (Intel Xeon)."]}}